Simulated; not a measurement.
{"formula": "Cs2NaCmCl6", "space_group": "Fm-3m", "property": "refractive index and optical absorption", "method": {"name": "r²SCAN+rVV10 by independent particles, moved to HSE06's gap, without excitons, local fields, phonons or spin–orbit coupling", "program": "dft", "known_error": "We have no test on magnets, and in our tests on 54 other crystals with direct gaps over 1.2 eV, it missed the refractive index measured below the gap by 3% on average."}, "notes": ["In a magnet one shift for all transitions is crude, and those within an ion's own shell, which colour many such crystals, are missing. If p, d or f levels of Cm form a band edge, spin–orbit coupling mixes them, which can brighten a weak or forbidden transition, though not one that parity forbids. r²SCAN+rVV10 misplaces the f levels of Cm, so the transitions from or to them are unreliable.", "Spin–orbit coupling, which is left out, narrows the band gap by an estimated 0.52 eV, and may move the onsets by as much.", "The onsets share the error of HSE06's gap. We have no test on such magnets, and in our tests on four magnetic dioxides of actinides HSE06 missed the measured gap by 0.3 eV on average.", "The remaining notes are on the crystal's structure and ground state.", "Nearly all the compounds of Cm from which the hull is built are copies of like elements' compounds, so a missing competing phase is likelier than usual.", "The gap of a halide in r²SCAN+rVV10 is typically 25 to 35% too narrow, by our tests.", "With spin–orbit coupling a gap in r²SCAN+rVV10 is usually too narrow, so it needn't be nearer the real one than the gap without.", "r²SCAN+rVV10 can choose the wrong magnetic order, or give one to a crystal that really has none."], "caution": "The crystal's structure or ground state is in some doubt; see the notes after the results.", "values": {"refractive_index_at_long_wavelengths": 1.66, "electronic_permittivity": 2.77, "refractive_index_at_589_nm": 1.68, "abbe_number": 50, "onset_of_direct_absorption_at_1_per_μm_eV": 6.39, "onset_above_band_gap_eV": 0.16, "onset_of_direct_absorption_at_10_per_μm_eV": 6.58, "direct_absorption_at_589_nm_per_μm": 0, "efficiency_of_an_ideal_solar_cell_0.5_μm_thick_by_direct_absorption_percent": 0.0}, "structure": {"cell": {"a": 10.753}, "sites": [["Cs", "8c", 0.25, 0.25, 0.25], ["Na", "4a", 0, 0, 0], ["Cm", "4b", 0.5, 0.5, 0.5], ["Cl", "24e", 0.2507, 0, 0]], "relaxed_in": "r²SCAN+rVV10", "starting_structure": "a guess, made by putting other elements into another crystal's structure, with its cell estimated from like compounds, by learned potentials and a fit to DFT's volumes"}, "ground_state": {"method": "r²SCAN+rVV10", "program": "dft", "energy_above_hull_meV_per_atom": 0, "magnetic_order": "ferromagnetic", "kind_of_order_is_decided_in_this_method": false}, "notes_on_the_results": {"notes": ["Every transition is moved up by 1.58 eV, which makes the least direct gap 6.23 eV, as in HSE06. That is also its band gap.", "The transition across r²SCAN+rVV10's least direct gap, at Γ, is forbidden or nearly so: its Kane energy 2|p|²/m is under 0.01 eV. The first transition at that point whose mean Kane energy is 1 eV or more lies 0.34 eV higher.", "Up to 13 eV, the mean ε₂, smoothed by 0.1 eV, has 5 peaks, of which the lowest in energy and the most prominent are 1.7 at 7.1 eV, 2.0 at 7.6 eV, 3.9 at 10.1 eV and 3.8 at 11.9 eV.", "The remaining notes are on the crystal's structure and ground state.", "The magnetic order is undecided, since the lowest states are too close to rank with confidence. The spins lie 7.6 Å or more apart and hardly couple, so they would be paramagnetic at all but the lowest temperatures."]}, "run_times": {"this_property": ["HSE06 single point with band energies (10 atoms, 16 k-points, bands at 2 k-points, spin-polarised): 64 s on 16 vCPUs (Intel Xeon).", "r²SCAN+rVV10 single point with independent-particle optics, 2 runs (10 atoms, 128 k-points, spin-polarised): 71 s (1 k-point for the optics, 42 empty bands) and 9.8 min (67 empty bands, k·p interpolation between the k-points) on 4 vCPUs (Intel Xeon).", "Together these used 61 vCPU-minutes."]}}